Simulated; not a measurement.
{"formula": "CaP4O11", "space_group": "P2_1/c", "property": "surface energy and band edges", "of": {"face": "(0 0 1)", "termination": "half a plane of O, with half a plane of O at 0.33 Å and 2 O at 0.88 Å beneath it as cut"}, "method": {"name": "r²SCAN on a slab, with HSE06 for the band edges that are marked so", "program": "dft", "known_error": "In our tests on ten faces, ionisation energies were on average 0.4 eV off in HSE06 and 0.8 in r²SCAN, and up to 1.1 and 1.7 too low (MgO), and seven faces' affinities 0.3 and 0.4 eV off on average, and up to 0.9 and 1.2; the surface energy is untested."}, "notes": ["The cut parts groups that share a corner in the crystal, and leaves the bridging O on only one of them. Such a face may bond again in a way that wasn't found, and lie much lower.", "The band edges are the crystal's own, and leave out the face's states in the gap.", "The cut isn't flat, but goes round some atoms.", "The cut breaks 3.6 Ca–O (2.32 to 2.35 Å) and 1.8 P–O (1.63 Å) bonds per nm², for the two new faces together.", "The slab is bare and stoichiometric. A learned potential (PET-OMat) chose its cut and starting positions, from which r²SCAN relaxed it, with its middle held. A reconstruction may have been missed.", "The remaining notes are on the crystal's structure and ground state.", "The gap in r²SCAN is typically 20 to 30% too narrow, by our tests."], "caution": "Some of these results are doubtful; see the notes after them.", "structure": {"cell": {"a": 8.617, "b": 12.723, "c": 12.157, "beta": 133.01}, "sites": [["Ca", "4e", 0.0057, 0.0282, 0.2358], ["P", "4e", 0.0019, 0.7128, 0.9073], ["P", "4e", 0.3471, 0.1565, 0.604], ["P", "4e", 0.3478, 0.667, 0.2289], ["P", "4e", 0.3581, 0.504, 0.6699], ["O", "4e", 0.0027, 0.6049, 0.864], ["O", "4e", 0.0277, 0.1939, 0.1759], ["O", "4e", 0.1692, 0.2217, 0.575], ["O", "4e", 0.2195, 0.7338, 0.082], ["O", "4e", 0.2244, 0.6093, 0.2505], ["O", "4e", 0.23, 0.5295, 0.7058], ["O", "4e", 0.2706, 0.0127, 0.0166], ["O", "4e", 0.2839, 0.0933, 0.4792], ["O", "4e", 0.4574, 0.0945, 0.7532], ["O", "4e", 0.4979, 0.5987, 0.2276], ["O", "4e", 0.4921, 0.7464, 0.8552]], "relaxed_in": "r²SCAN", "starting_structure": "a calculated one from the Materials Project", "slab": {"atoms": 192, "thickness_A": 26.7, "surface_cell": {"a": 8.62, "b": 12.72, "gamma": 90.0}}}, "values": {"surface_energy_J_per_m2": 0.66, "ionisation_energy_eV": 8.91, "electron_affinity_eV": 2.63, "ionisation_energy_hse06_eV": 9.79, "electron_affinity_hse06_eV": 2.37, "gap_at_face_eV": 3.13, "filled_surface_states_above_valence_top_eV": 1.16, "empty_surface_states_below_conduction_bottom_eV": 1.98, "tensile_surface_stress_averaged_over_directions_N_per_m": 0.1, "outer_atoms_move_out_from_slab_middle_A": {"O": 0.17}}, "ground_state": {"method": "r²SCAN", "program": "dft", "energy_above_hull_meV_per_atom": 0, "magnetic_order": "none"}, "notes_on_the_results": {"notes": ["The face's states suggest that broken P–O bonds are left dangling, and a face that rebonds can have a far lower energy and other band edges.", "The gap is wider than any in our tests, so the band edges may be off by more than in those."]}, "run_times": {"this_property": ["The learned potential PET-OMat, first guess at the structure, which DFT may not use (64 atoms): 23 s on 4 vCPUs (Intel Xeon).", "The learned potential PET-OMat, screening and relaxations of candidate slabs, 4 runs: from 4.5 min (at most 128 atoms, 1 face) to 18 min (at most 128 atoms, 11 faces) on 16 vCPUs (Intel Xeon), summing to 36 min.", "r²SCAN relaxation in a fixed cell, 6 runs (4 k-points, cell with vacuum): from 42 s (64 atoms, 9 steps) to 4.4 min (192 atoms, 15 steps) on 16 vCPUs, summing to 14 min.", "r²SCAN single point, 12 runs: from 9 s (64 atoms, 18 k-points) to 2.4 min (192 atoms, 6 k-points, cell with vacuum) on 16 vCPUs, summing to 7.6 min.", "r²SCAN single point with band energies, 4 runs: from 7 s (64 atoms, 8 k-points, bands at 1 k-point) to 5.8 min (128 atoms, 9 k-points, bands at 20 k-points, cell with vacuum) on 16 vCPUs, summing to 12 min.", "HSE06 single point with band energies (64 atoms, 4 k-points, bands at 1 k-point): 21 s on 32 vCPUs (Intel Xeon).", "HSE06 single point, 3 runs (cell with vacuum): from 56 s (64 atoms, 4 k-points) to 1.8 min (128 atoms, 2 k-points) on 16 vCPUs, summing to 3.8 min.", "Together these used 20 vCPU-hours.", "These runs were for 3 cuts of its faces together."]}}